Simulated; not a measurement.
{"formula": "CuMg2TeO6", "space_group": "P1", "property": "electric field gradients and quadrupole couplings", "method": {"name": "r²SCAN+U (U = 3 eV on Cu)", "program": "dft", "known_error": "In our tests on 74 crystals, none a known magnet or with a U, 83 quadrupole couplings lay typically 10% from the measured ones, but small ones can be far off, and in four salts with nearly degenerate d orbitals Fe's Mössbauer splittings were mostly 1.6 to 3 times too large."}, "notes": ["The gradients are for atoms at rest. Vzz is the tensor's principal value of largest size. A coupling is the size of eQVzz/h, for the isotope's tabulated quadrupole moment Q (Stone, IAEA, INDC(NDS)-0833, 2021). A site's number counts its element's sites in the structure's order.", "Spin–orbit coupling is left out, which can move the gradients at and beside Te. In our tests it moved some heavy elements' by next to nothing, and Bi's in Bi₂Se₃ by over half.", "The gradients are those of the magnetic state, whose order, uneven filling of the orbitals or slight distortion can give a site a gradient or an asymmetry that the structure's symmetry forbids. Where it makes a site's atoms differ, the largest is given. An NQR line leaves out the hyperfine field of that order, which would split it.", "The remaining notes are on the crystal's structure and ground state.", "In our tests on ten oxides and oxychlorides of divalent Cu, the gap in r²SCAN with a U missed measured ones by 0.4 eV on average, and was from 1.0 too narrow to 0.4 too wide.", "r²SCAN+U can choose the wrong magnetic order, or give one to a crystal that really has none."], "caution": "The crystal's structure or ground state is in some doubt; see the notes after the results.", "structure": {"cell": {"a": 5.024, "b": 5.205, "c": 5.353, "alpha": 63.52, "beta": 89.66, "gamma": 61.92}, "sites": [["Cu", "1a", 0, 0, 0], ["Mg", "1a", 0.2122, 0.5708, 0.6228], ["Mg", "1a", 0.739, 0.542, 0.1507], ["Te", "1a", 0.5165, 0.9723, 0.5336], ["O", "1a", 0.1422, 0.076, 0.3121], ["O", "1a", 0.2946, 0.0961, 0.7992], ["O", "1a", 0.4428, 0.4132, 0.3409], ["O", "1a", 0.5922, 0.5289, 0.7908], ["O", "1a", 0.7911, 0.8066, 0.3151], ["O", "1a", 0.8995, 0.7975, 0.8101]], "relaxed_in": "r²SCAN+U (U = 3 eV on Cu)", "starting_structure": "a calculated one from the Alexandria database"}, "values": {"sites": {"Cu": {"Vzz_1e21_V_per_m2": -21.8, "asymmetry": 0.11, "Vzz_axis": "at 87° to its shortest bond (to O)", "isotope": "63Cu", "quadrupole_coupling_size_MHz": 116, "highest_NQR_line_MHz": 58.1}, "Mg1": {"Vzz_1e21_V_per_m2": 1.34, "asymmetry": 0.2, "isotope": "25Mg", "quadrupole_coupling_size_MHz": 6.44, "highest_NQR_line_MHz": 1.92}, "Mg2": {"Vzz_1e21_V_per_m2": 1.39, "asymmetry": 0.54, "isotope": "25Mg", "quadrupole_coupling_size_MHz": 6.7, "highest_NQR_line_MHz": 1.91}, "Te": {"Vzz_1e21_V_per_m2": -7.92, "asymmetry": 0.15}, "O1": {"Vzz_1e21_V_per_m2": 12.0, "asymmetry": 0.29, "isotope": "17O", "quadrupole_coupling_size_MHz": 7.4, "highest_NQR_line_MHz": 2.18}, "O2": {"Vzz_1e21_V_per_m2": 10.6, "asymmetry": 0.36, "isotope": "17O", "quadrupole_coupling_size_MHz": 6.53, "highest_NQR_line_MHz": 1.91}, "O3": {"Vzz_1e21_V_per_m2": 12.6, "asymmetry": 0.23, "isotope": "17O", "quadrupole_coupling_size_MHz": 7.78, "highest_NQR_line_MHz": 2.31}, "O4": {"Vzz_1e21_V_per_m2": 11.7, "asymmetry": 0.2, "isotope": "17O", "quadrupole_coupling_size_MHz": 7.27, "highest_NQR_line_MHz": 2.16}, "O5": {"Vzz_1e21_V_per_m2": 11.4, "asymmetry": 0.26, "isotope": "17O", "quadrupole_coupling_size_MHz": 7.06, "highest_NQR_line_MHz": 2.09}, "O6": {"Vzz_1e21_V_per_m2": 10.0, "asymmetry": 0.39, "isotope": "17O", "quadrupole_coupling_size_MHz": 6.2, "highest_NQR_line_MHz": 1.81}}}, "ground_state": {"method": "r²SCAN+U", "program": "dft", "energy_above_hull_meV_per_atom": 39, "magnetic_order": "antiferromagnetic"}, "notes_on_the_results": {"notes": ["By Löwdin's projections, Cu's d orbitals hold 9.25 electrons, and dxy + dx²−y² − (dxz + dyz)/2 − dz² is −0.69, with z along the axis of Vzz. These counts move charge from anions to cations, so they compare only between sites with like neighbours, and to about 0.03 electron. A positive imbalance makes Vzz more positive, but uneven p orbitals, which aren't counted, often outweigh it.", "The remaining notes are on the crystal's structure and ground state.", "The electrons with a U may settle in several states, and this is the lowest that a search found in this cell."]}, "run_times": {"this_property": ["r²SCAN+U single point with electric field gradients (20 atoms, 192 k-points, spin-polarised): 88 s on 16 vCPUs (AMD EPYC).", "r²SCAN+U single point (20 atoms, 192 k-points, spin-polarised): 86 s on 16 vCPUs (AMD EPYC).", "Together these used 46 vCPU-minutes."]}}